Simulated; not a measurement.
{"subject": "Segregation of Al to the coincidence interface of Ru(0001) with Ta-terminated WC-type TaN(0001)", "series": ["Guests at the coincidence interface of Ru(0001) with Ta-terminated WC-type TaN(0001), in which the guest changes", "Al at the interfaces of Ru (hcp), in which the other material or the faces that meet changes"], "method": "Plane-wave PAW r²SCAN, at a cutoff of 510 eV, with no spin–orbit coupling, zero-point energy or entropy. The periodic cell has 187 sites and one guest for every 1.01 nm² of the interface, 10.8 Å from its images. Its size is fixed, and its second interface, whose atoms are held, is 13.0 Å away across the Ru. The learned potential PET-MAD proposed forms at the interface from 27 starts. r²SCAN relaxed 8 of those forms, mostly the likeliest to be lowest. The perfect crystal, in a cell of 96 sites, was searched likewise. The starts had the guest both on sites and in holes, and an atom that it replaces goes to the perfect crystal. A guest beside a vacancy wasn't tried, and a large one may lie lower there. Nor was it tried on the sites of the TaN or inside that, where it may lie lower. Relaxations ran to 0.015 eV/Å, looser than the program's default, on 4 k-points with a Gaussian smearing of 0.25 eV. Each energy is a single point on 25 k-points, at a smearing of 0.15 eV, with a search for lower electronic states, extrapolated to no smearing. In those the program solves a few k-points and interpolates to the rest, which isn't its default, and the search's trials take a coarser mesh. The other cells' meshes are about as dense. The other methods are such single points on r²SCAN's lowest structures, scaled to their own volume of Ru: PBEsol (480 eV, lengths × 0.9954) and RPBE (480 eV, lengths × 1.0116). Neighbours are an element's atoms up to 1.25 times as far as its nearest. A Bader charge is left out where the program warned that the basins are ill-defined. A segregation energy is a form's energy less that of the guest's lowest form in the perfect crystal, so a negative one means that the interface binds it. Whether the guest would dissolve or precipitate isn't tested.", "known_errors": "In our tests on 6 cases at interfaces, twice the area moved the lowest segregation energy by 0.04 eV on average (8% of the mean size, and at most 0.11 eV), and the change in the work of separation by 0.07 eV on average (8% of the mean size, and at most 0.18 eV). Harder searches on other potentials found a form over 0.05 eV lower, in the bulk or at the interface, in none of 20 random cases, and on the faces in 4 of 20. None of those tests had a compound wire or SiO2. ", "lab_check": "Too few measurements could be compared to pass or fail our segregation energies at interfaces. Against the only one, a loosely measured enthalpy at Al's interface with Al₂O₃, r²SCAN bound the guest too weakly, by 57% of the measured size.", "clean_interface": {"method": "r²SCAN", "surface_cells_of_wire_and_partner": [16, 13], "angle_between_their_shortest_lattice_vectors_deg": 13.9, "wire_strain_percent": 0, "partner_principal_strains_percent": [2.2, 2.2], "wire_thickness_A": 13.0, "partner_thickness_A": 10.9, "wire_atoms_in_a_full_layer": 16, "wire_atoms_added_at_the_interface": 0, "wires_outer_layers": [{"atoms": 16, "spacing_from_the_partners_first_layer_A": 2.29}], "pairs_across_the_interface": {"Ru-N": {"shortest_A": 3.73}, "Ru-Ta": {"shortest_A": 2.5, "within_3.79_A": {"pairs_per_nm2": 53.3, "mean_A": 3.03}}}, "work_of_separation_J_m2": 5.61, "work_of_parting_one_layer_within_the_wire_J_m2": 4.87, "found_by": "learned potentials' searches over translations and the number of the wire's atoms, with the lowest forms relaxed in r²SCAN. The orientation and termination were chosen, and the interface was kept sharp."}, "in_the_perfect_crystal": [{"form": "in place of Ru", "r²SCAN": {"site_without_the_guest": {"neighbours": "12 Ru at a mean 2.67 Å", "Voronoi_volume_A3": 13.5}, "guest_to_neighbours_A": {"Ru": [2.67, 2.67, 2.67, 2.67, 2.67, 2.67, 2.72, 2.72, 2.72, 2.72, 2.72, 2.72]}, "guest_Voronoi_volume_A3": 13.8, "largest_move_of_the_host_A": 0.03, "guest_Bader_charge_e": 2.05}}], "at_the_interface": [{"form": "in place of Ru, 3.3 Å from the plane", "such_places_per_nm2": 2.96, "r²SCAN": {"site_without_the_guest": {"neighbours": "12 Ru at a mean 2.67 Å", "Voronoi_volume_A3": 13.5}, "guest_to_neighbours_A": {"Ru": [2.63, 2.66, 2.69, 2.69, 2.7, 2.7, 2.71, 2.71, 2.71, 2.72, 2.74, 2.76]}, "guest_Voronoi_volume_A3": 13.9, "largest_move_of_the_host_A": 0.13, "guest_Bader_charge_e": 2.02}}, {"form": "in place of Ru, 3.3 Å from the plane", "such_places_per_nm2": 2.96, "r²SCAN": {"site_without_the_guest": {"neighbours": "12 Ru at a mean 2.68 Å", "Voronoi_volume_A3": 13.6}, "guest_to_neighbours_A": {"Ru": [2.6, 2.66, 2.66, 2.69, 2.71, 2.71, 2.71, 2.73, 2.74, 2.75, 2.76, 2.76]}, "guest_Voronoi_volume_A3": 14.0, "largest_move_of_the_host_A": 0.12, "guest_Bader_charge_e": 2.02}}, {"form": "in place of Ru, 3.3 Å from the plane", "such_places_per_nm2": 2.96, "r²SCAN": {"site_without_the_guest": {"neighbours": "12 Ru at a mean 2.67 Å", "Voronoi_volume_A3": 13.4}, "guest_to_neighbours_A": {"Ru": [2.52, 2.61, 2.62, 2.64, 2.68, 2.7, 2.7, 2.73, 2.73, 2.76, 2.79, 2.8]}, "guest_Voronoi_volume_A3": 13.7, "largest_move_of_the_host_A": 0.12, "guest_Bader_charge_e": 2.06}}, {"form": "in place of Ru, 1.1 Å from the plane (the roomiest site)", "such_places_per_nm2": 2.96, "r²SCAN": {"site_without_the_guest": {"neighbours": "3 Ta at a mean 2.90 Å and 9 Ru at a mean 2.70 Å", "Voronoi_volume_A3": 14.5}, "guest_to_neighbours_A": {"Ru": [2.56, 2.63, 2.64, 2.7, 2.73, 2.75, 2.77, 2.79, 2.8], "Ta": [2.72, 2.91, 3.26]}, "guest_Voronoi_volume_A3": 14.8, "largest_move_of_the_host_A": 0.06, "guest_Bader_charge_e": 1.72}}, {"form": "in place of Ru, 1.1 Å from the plane", "such_places_per_nm2": 2.96, "r²SCAN": {"site_without_the_guest": {"neighbours": "3 Ta at a mean 2.89 Å and 9 Ru at a mean 2.70 Å", "Voronoi_volume_A3": 14.5}, "guest_to_neighbours_A": {"Ru": [2.58, 2.63, 2.65, 2.67, 2.71, 2.72, 2.78, 2.79, 2.93], "Ta": [2.73, 2.93, 3.17]}, "guest_Voronoi_volume_A3": 14.8, "largest_move_of_the_host_A": 0.15, "guest_Bader_charge_e": 1.73}}, {"form": "in place of Ru, 1.1 Å from the plane", "such_places_per_nm2": 2.96, "r²SCAN": {"site_without_the_guest": {"neighbours": "9 Ru at a mean 2.68 Å and 3 Ta at a mean 2.88 Å", "Voronoi_volume_A3": 14.3}, "guest_to_neighbours_A": {"Ru": [2.6, 2.61, 2.63, 2.66, 2.68, 2.71, 2.73, 2.76, 2.86], "Ta": [2.83, 2.85, 3.11]}, "guest_Voronoi_volume_A3": 14.6, "largest_move_of_the_host_A": 0.1, "guest_Bader_charge_e": 1.77}}, {"form": "in place of Ru, 3.4 Å from the plane (the tightest site)", "such_places_per_nm2": 0.99, "r²SCAN": {"site_without_the_guest": {"neighbours": "12 Ru at a mean 2.66 Å", "Voronoi_volume_A3": 13.2}, "guest_to_neighbours_A": {"Ru": [2.57, 2.57, 2.57, 2.61, 2.61, 2.61, 2.7, 2.7, 2.71, 2.76, 2.77, 2.77]}, "guest_Voronoi_volume_A3": 13.3, "largest_move_of_the_host_A": 0.07}}], "cohesion": {"method": "The cell is parted between its two materials by 13 Å of vacuum, with a dipole correction, and relaxed. The change in the work of separation is the guest's energy on the faces less that in its lowest form at the interface (Rice and Wang's measure), so a positive one strengthens it and a negative one embrittles it. This is ideal brittle parting, with no plasticity, and it matters only as far as the guest gathers there. r²SCAN relaxed 4 of the potential's forms on the faces. The two materials stay joined at the cell's second interface.", "lab_check": "This sort missed its lab check, of the sign of a guest's effect on adhesion. With the guest in the lowest form that counted on either face, r²SCAN (in some cases r²SCAN+rVV10) had the right sign in 12 of 13 cases where it lowers a measured adhesion, and in 6 of 11 where it raises one (3 of 11 before we found values on oxides' faces unsound, and stopped counting them). With the guest kept on the wire's face those were 9 of 13 and 9 of 11. Most of the measurements are loose, and a bare face can be far more reactive than a real one.", "doubts": ["Some of these results are doubtful; see the notes after them."], "with_the_guest_on_the_face_of_the_wire": {"form": "in place of Ru, in the outermost plane of the face of Ru", "r²SCAN": {"site_without_the_guest": {"neighbours": "9 Ru at a mean 2.66 Å"}, "guest_to_neighbours_A": {"Ru": [2.71, 2.72, 2.72, 2.74, 2.74, 2.74, 2.75, 2.75, 2.75]}, "largest_move_of_the_host_A": 0.04, "guest_Bader_charge_e": 1.5, "change_in_work_function_eV": -0.03, "segregation_energy_eV": -1.09}, "change_in_work_of_separation_eV_per_guest": {"r²SCAN": -0.76, "PBEsol": -0.85, "RPBE": -0.66}}, "with_the_guest_on_the_face_of_the_other_material": {"form": "added, 2.0 Å beyond the outermost plane of the face of TaN", "r²SCAN": {"guest_to_neighbours_A": {"Ta": [2.69, 2.69, 2.69]}, "largest_move_of_the_host_A": 0.07, "guest_Bader_charge_e": -0.18, "change_in_work_function_eV": -0.32}}, "notes_on_the_results": {"doubts": ["In r²SCAN, on the faces, the cell without the guest is magnetic, which may be an artefact.", "The clean Ru parts more easily within itself, so this isn't where the joint would break, and its own atoms may also gain by staying on the other face."]}}, "structure": {"about": "The lowest form at the interface, relaxed in r²SCAN, in Å, from the guest outwards. The interface is normal to z.", "cell": [[10.817, 0.0, 0.0], [-5.409, 9.368, 0.0], [-5.409, 3.123, 23.869]], "atoms": "Al 0.00 0.00 0.00; Ru -1.36 0.69 2.14; Ru 1.35 -2.29 -0.03; Ru 2.69 0.05 -0.06; Ru 1.34 0.82 2.19; Ru -0.02 -1.53 -2.22; Ru 1.29 2.37 -0.06; Ru -2.71 0.00 -0.11; Ru 1.32 0.81 -2.22; Ru -1.36 -2.34 -0.10; Ru -1.38 2.34 -0.05; Ru -1.37 0.81 -2.22; Ru -0.01 -1.66 2.21; Ru -2.72 -1.66 1.94; Ru 2.68 -1.51 -2.18; Ru 2.77 -1.46 2.10; Ru -0.10 3.17 2.09; Ru -0.05 3.14 -2.18; Ru -2.72 -1.54 -2.22; Ru -0.02 0.02 -4.33; Ta 0.09 -0.32 4.37; Ru -3.99 0.82 2.04; Ru 2.57 3.20 2.09; Ru 1.32 -3.86 -2.17; Ru 4.03 -2.27 -0.10; Ru 1.31 -3.93 2.09; Ru 4.02 0.82 -2.18; Ru -0.04 -4.66 -0.06; Ru 4.00 2.39 -0.05; Ru 2.66 3.15 -2.18; Ru 4.08 0.88 2.09; Ru -1.40 -3.88 -2.20; Ru -1.43 -3.96 2.04; Ru -2.73 3.15 -2.17; Ru -4.08 0.81 -2.20; Ru -2.76 3.18 2.09; Ru -4.08 2.37 -0.06; Ru 1.34 -2.30 -4.34; Ta 0.96 2.46 4.37; Ta -2.00 1.79 4.35; Ru 2.68 0.04 -4.36; Ru -1.38 -2.31 -4.37; Ru 1.31 2.38 -4.36; Ru -1.38 2.36 -4.35; Ru -2.74 0.02 -4.37; Ta 2.94 0.31 4.37; Ta -2.87 -1.00 4.35; Ru 2.66 -4.64 -0.06; Ru -5.42 0.07 -0.10; Ta -0.73 -3.21 4.36; Ta 2.11 -2.56 4.36; Ru 3.97 -3.80 2.05; Ru 4.02 -3.86 -2.20; Ru 5.48 -1.45 1.96; Ru 5.38 -1.51 -2.22; N -1.59 0.11 5.84; N 1.33 0.81 5.86; N 0.50 -2.05 5.84; Ru -0.03 -4.64 -4.31; Ru 4.03 -2.31 -4.36; Ru 4.01 2.38 -4.34; Ru -4.10 2.37 -4.31; Ta -1.11 4.60 4.35; N -0.74 2.95 5.84; Ru -5.40 3.16 2.10; Ru 0.01 -1.53 -6.47; Ru -1.37 0.78 -6.46; Ru -5.45 3.15 -2.17; Ru 1.32 0.81 -6.48; Ta -4.99 1.01 4.35; N -2.41 -2.76 5.80; N 3.38 -1.37 5.84; Ta 4.97 -1.92 4.36; Ru 2.68 -4.66 -4.31; Ta -3.55 -4.03 4.35; Ru 5.37 0.04 -4.36; Ru 5.33 -4.66 -0.11; Ru 6.73 -2.31 -0.15; Ta -4.08 3.93 4.37; Ru 2.69 -1.51 -6.45; Ru -0.06 3.12 -6.46; Ru -2.73 -1.53 -6.50; N 2.18 3.68 5.84; N -3.69 2.25 5.81; Ta 0.07 -0.39 7.24; N -4.54 -0.65 5.80; Ru 1.36 -3.86 -6.40; Ru -2.74 3.11 -6.41; Ru -1.37 -3.85 -6.45; Ru 4.01 0.85 -6.47; Ru 2.64 3.16 -6.46; Ru -4.11 0.81 -6.46; Ta 0.91 2.49 7.24; Ta -2.01 1.77 7.23; Ta 2.99 0.32 7.24; Ta -2.84 -1.11 7.23; Ru 6.61 -3.83 1.95; Ta -0.75 -3.27 7.23; Ta 2.16 -2.56 7.23; Ru 6.71 -3.88 -2.22; N -2.83 5.12 5.81; Ru 5.38 -4.66 -4.36; Ru 6.73 -2.31 -4.38; Ru 4.04 -3.89 -6.45; Ru 5.37 -1.53 -6.50; Ru 0.01 0.00 -8.65; Ta -1.17 4.64 7.23; N 5.51 -3.54 5.80; N 1.32 0.81 8.67; Ta -6.97 3.18 4.35; Ta -4.93 1.04 7.23; N -1.60 0.09 8.67; N 0.49 -2.08 8.67; N -6.60 1.52 5.84; Ru -5.48 3.18 -6.40; Ta 5.07 -1.84 7.23; Ru -1.36 -2.29 -8.62; Ru -1.48 2.27 -8.62; Ru 1.45 -2.34 -8.62; Ru 1.28 2.35 -8.65; Ru 2.68 0.08 -8.65; Ru -2.85 0.03 -8.63; Ta -4.08 3.93 7.23; N -0.76 2.97 8.67; N -5.74 4.42 5.81; Ru 8.04 -4.67 -0.10; N 3.41 -1.36 8.67; N -2.42 -2.79 8.67; Ru 0.04 -4.58 -8.48; N -3.68 2.25 8.67; Ru -4.19 2.40 -8.48; N -4.51 -0.64 8.67; Ru 3.99 2.50 -8.62; Ru 4.08 -2.41 -8.63; Ru 2.70 -4.75 -8.48; Ta 0.07 -0.39 10.09; Ru 6.73 -3.88 -6.50; Ru 5.34 0.04 -8.62; Ru 8.08 -4.65 -4.36; Ta 0.91 2.49 10.09; Ta -2.01 1.77 10.10; N -2.83 5.13 8.67; Ta 2.99 0.32 10.09; Ta -2.85 -1.11 10.11; Ta -6.99 3.22 7.23; Ta 2.16 -2.56 10.10; Ta -0.76 -3.26 10.11; N 5.49 -3.52 8.67; N -6.58 1.53 8.67; Ta -1.56 0.06 -10.88; Ta 1.32 0.81 -10.89; Ta 0.41 -2.10 -10.89; Ta -1.17 4.65 10.11; Ru 6.73 -2.31 -8.63; Ru 5.39 -4.69 -8.62; Ta -4.93 1.05 10.11; N -5.75 4.42 8.67; Ta -0.74 3.05 -10.89; Ta 3.41 -1.31 -10.88; N 1.32 0.81 11.47; Ta -4.09 3.93 10.11; N -1.59 0.11 11.50; Ta -3.56 2.21 -10.88; N 0.50 -2.05 11.50; Ta -5.75 -1.84 10.11; Ta 4.29 1.48 -10.89; N -0.74 2.95 11.50; Ta 2.55 -4.12 -10.88; Ta -0.43 -5.03 -10.88; N 3.38 -1.36 11.50; N -2.41 -2.76 11.54; N -3.69 2.25 11.53; N -4.54 -0.64 11.54; Ta 6.36 -0.66 -10.92; Ta 5.49 -3.46 -10.92; Ta -7.00 3.22 10.10; Ru 8.14 -4.56 -8.63; Ta -9.07 5.38 7.23; N -8.65 3.70 8.67; N 0.09 5.83 11.54; N -2.83 5.12 11.53; N -6.61 1.53 11.50; N -5.75 4.43 11.53; Ta 8.34 -2.82 -10.92; Ta 7.52 -5.69 -10.88; Ta -9.07 5.38 10.11; N -8.64 3.68 11.50"}, "run_times": ["relaxations with the learned potential PET-MAD, which propose the guest's sites, 3 runs (96 to 187 atoms): 134 to 219 s each on 16 vCPUs (AMD EPYC, Intel Xeon).", "r²SCAN relaxation, 3 runs (96 to 97 atoms): 80 to 416 s each on 8 vCPUs (AMD EPYC).", "r²SCAN single point, with a search for lower electronic states, in the DFT code, 2 runs (96 atoms): 644 to 664 s each on 8 vCPUs (AMD EPYC).", "PBEsol stresses of the perfect crystal, for its lattice, in the DFT code (2 atoms): 13 s on 16 vCPUs (AMD EPYC).", "PBEsol single point, with a search for lower electronic states, in the DFT code, 2 runs (96 atoms): 454 to 578 s each on 8 vCPUs (AMD EPYC, Intel Xeon).", "RPBE stresses of the perfect crystal, for its lattice, in the DFT code (2 atoms): 13 s on 16 vCPUs (AMD EPYC).", "RPBE single point, with a search for lower electronic states, in the DFT code, 2 runs (96 atoms): 588 to 755 s each on 8 vCPUs (AMD EPYC, Intel Xeon).", "r²SCAN relaxation, 15 runs (187 to 188 atoms): 370 to 2,597 s each on 16 vCPUs (AMD EPYC, Intel Xeon).", "r²SCAN single point, with a search for lower electronic states, in the DFT code, 8 runs (187 atoms): 1,875 to 5,187 s each on 16 vCPUs (AMD EPYC, Intel Xeon).", "PBEsol single point, with a search for lower electronic states, in the DFT code (187 atoms): 1,060 s on 16 vCPUs (AMD EPYC).", "PBEsol single point, with a search for lower electronic states, in the DFT code, 2 runs (187 atoms): 41 to 51 s each on one H200.", "RPBE single point, with a search for lower electronic states, in the DFT code (187 atoms): 1,544 s on 16 vCPUs (AMD EPYC).", "RPBE single point, with a search for lower electronic states, in the DFT code, 2 runs (187 atoms): 46 to 58 s each on one H200.", "r²SCAN relaxation (187 atoms): 22 s on one H200.", "r²SCAN single point, with a search for lower electronic states, in the DFT code (187 atoms): 308 s on one H200.", "r²SCAN single point, with a search for lower electronic states, in the DFT code, 3 runs (187 to 188 atoms): 2,584 to 4,322 s each on 32 vCPUs (AMD EPYC, Intel Xeon).", "PBEsol single point, with a search for lower electronic states, in the DFT code, 3 runs (187 to 188 atoms): 46 to 74 s each on one H100.", "RPBE single point, with a search for lower electronic states, in the DFT code, 3 runs (187 to 188 atoms): 66 to 87 s each on one H100."]}